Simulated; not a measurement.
{"formula": "Cs2Rb3KCl6", "space_group": "C2/m", "property": "band gap", "method": {"name": "HSE06, without phonons or spin–orbit coupling, but for the values that name the coupling", "program": "dft"}, "values": {"band_gap_eV": 6.3, "gap_type": "direct", "valence_top_at": "Γ", "conduction_bottom_at": "Γ", "least_direct_gap_eV": 6.3, "band_gap_with_spin_orbit_eV": 6.26}, "structure": {"cell": {"a": 20.433, "b": 4.674, "c": 9.422, "beta": 103.32}, "sites": [["Cs", "4i", 0.3344, 0, 0.1663], ["Rb", "2a", 0, 0, 0], ["Rb", "4i", 0.3322, 0, 0.6613], ["K", "2c", 0, 0, 0.5], ["Cl", "4i", 0.1622, 0, 0.572], ["Cl", "4i", 0.1625, 0, 0.0965], ["Cl", "4i", 0.4957, 0, 0.7378]], "relaxed_in": "r²SCAN+rVV10", "starting_structure": "a calculated one from the Alexandria database"}, "ground_state": {"method": "r²SCAN+rVV10", "program": "dft", "energy_above_hull_meV_per_atom": 28, "band_gap_eV": 5.49, "magnetic_order": "none"}, "notes_on_the_results": {"notes": ["The gap with spin–orbit coupling is HSE06's, less the 0.04 eV that the coupling takes from the gap in r²SCAN on this structure."], "on_the_method": {"known_error": "In our tests on 19 halides to which it gave over 6 eV, HSE06 was 2 eV narrower than the measured gap on average."}}, "run_times": {"this_property": ["HSE06 single point with band energies (12 atoms, 15 k-points, bands at 5 k-points): 16 s on 16 vCPUs (Intel Xeon).", "r²SCAN single point, 2 runs (12 atoms): 11 s (25 k-points) and 25 s (96 k-points) on 4 vCPUs (Intel Xeon).", "r²SCAN single point with band energies (12 atoms, 25 k-points, bands at 74 k-points): 15 s on 16 vCPUs (Intel Xeon).", "r²SCAN single point with band energies (12 atoms, 25 k-points, bands at 5 k-points): 17 s on 4 vCPUs (Intel Xeon).", "r²SCAN+SOC single point with band energies (12 atoms, 25 k-points, with a search for the band edges over many further k-points): 29 s on 16 vCPUs (Intel Xeon).", "Together these used 20 vCPU-minutes.", "Of these, the runs added for a study of the band edges with spin–orbit coupling (methods run: r²SCAN, r²SCAN+SOC) used 15 vCPU-minutes.", "A calculation may also rest on runs that weren't added for it."]}}